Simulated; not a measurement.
{"formula": "LaYAlSi", "space_group": "Amm2", "property": "electric field gradients and quadrupole couplings", "method": {"name": "r²SCAN", "program": "dft", "known_error": "In our tests on 74 crystals, none a known magnet or with a U, 83 quadrupole couplings lay typically 10% from the measured ones, but small ones can be far off, and in four salts with nearly degenerate d orbitals Fe's Mössbauer splittings were mostly 1.6 to 3 times too large."}, "notes": ["The gradients are for atoms at rest. Vzz is the tensor's principal value of largest size. A coupling is the size of eQVzz/h, for the isotope's tabulated quadrupole moment Q (Stone, IAEA, INDC(NDS)-0833, 2021).", "The gradients are those of the magnetic state, whose order, uneven filling of the orbitals or slight distortion can give a site a gradient or an asymmetry that the structure's symmetry forbids. Where it makes a site's atoms differ, the largest is given. An NQR line leaves out the hyperfine field of that order, which would split it."], "caution": "Some of these results are doubtful; see the notes after them.", "structure": {"cell": {"a": 4.068, "b": 4.472, "c": 11.273}, "sites": [["La", "2a", 0, 0, 0], ["Y", "2b", 0.5, 0, 0.2822], ["Al", "2b", 0.5, 0, 0.5814], ["Si", "2a", 0, 0, 0.718]], "relaxed_in": "r²SCAN", "starting_structure": "a calculated one from the Alexandria database"}, "values": {"sites": {"La": {"Vzz_1e21_V_per_m2": -2.17, "asymmetry": 0.67, "isotope": "139La", "quadrupole_coupling_size_MHz": 10.8, "highest_NQR_line_MHz": 2.2}, "Y": {"Vzz_1e21_V_per_m2": 1.95, "asymmetry": 0.79}, "Al": {"Vzz_1e21_V_per_m2": 1.19, "asymmetry": 1.0, "isotope": "27Al", "quadrupole_coupling_size_MHz": 4.22, "highest_NQR_line_MHz": 1.12}, "Si": {"Vzz_1e21_V_per_m2": 1.02, "asymmetry": 0.38}}}, "ground_state": {"method": "r²SCAN", "program": "dft", "energy_above_hull_meV_per_atom": 32, "magnetic_order": "ferromagnetic", "kind_of_order_is_decided_in_this_method": false}, "notes_on_the_results": {"notes": ["By Löwdin's projections, Al's p orbital along the axis of Vzz holds 0.65 electrons, and the two across it 0.85 each on average. These counts move charge from anions to cations, so they compare only between sites with like neighbours, and to about 0.03 electron. In our tests an imbalance of under 0.2 electron followed the gradient poorly.", "At La, Y and Si, a coarser mesh of k-points may change the gradient by up to a quarter, or by 0.04 × 10²¹ V/m² where it is small.", "Where the asymmetry is near 1, Vzz's sign and axis say little.", "The remaining notes are on the crystal's structure and ground state.", "The magnetic order is undecided, since a rougher run with opposed spins, which are slight within the atomic spheres, ended near or below parallel spins and wasn't followed up. DFT often gives a metal weak moments that the real one lacks, so this one's may not be real."]}, "run_times": {"this_property": ["r²SCAN single point with electric field gradients, 2 runs (4 atoms, spin-polarised): 85 s (3,960 k-points) and 2.7 min (10,240 k-points) on 16 vCPUs (AMD EPYC).", "r²SCAN single point (4 atoms, 2,048 k-points, spin-polarised): 98 s on 16 vCPUs (AMD EPYC).", "Together these used 92 vCPU-minutes."]}}